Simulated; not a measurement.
{"formula": "CaSc2S4", "space_group": "Pnma", "property": "point defect", "of": {"defect": "Zr on Sc's site", "site": ["Sc", "4c", 0.0857, 0.25, 0.9033]}, "method": {"name": "r²SCAN supercell at one k-point, searched from several starting structures in PBEsol, corrected for its size, and set against HSE06's band edges", "program": "VASP 6.6.1, with our DFT code for the band edges and the permittivity, and pydefect 0.10.1 for the correction"}, "notes": ["Charges from +1 to −1 were calculated, in a supercell of 84 atoms whose images lie 11.2 Å apart. There, at one mean-value k-point, away from Γ, VASP relaxed twelve defect structures with PBEsol, and then, with r²SCAN, the best at each charge that the defect held. A relaxation stops, often at its first step in the second functional, once it is predicted to gain under 4 meV more in the first or 8 meV in the second, and that gain is counted. One that runs out of steps may have up to 50 meV left. The size correction (after Kumagai and Oba) uses a static permittivity of 17.9 to 20.0 by axis. Of two sites it is on the one that is lowest at a charge of +1, by 0.08 eV in PBEsol. Its other charges were started only there, and on another site its levels may differ.", "The remaining notes are on the crystal's structure and ground state.", "The gap in r²SCAN is typically 20 to 30% too narrow, by our tests."], "caution": "Some of these results are doubtful; see the notes after them.", "values": {"host_band_gap_eV": 2.27, "stable_charges": [1, 0], "transition_levels": [{"charges": "+1/0", "above_valence_band_eV": 1.99, "below_conduction_band_eV": 0.28}], "formation_energy_with_fermi_level_at_valence_band_top_eV": {"+1": -1.6, "0": 0.39, "-1": 3.19}, "formation_energy_with_fermi_level_in_mid_gap_eV": -0.47, "growth_for_these_energies": {"favours_the_defect": "most", "chemical_potentials_from_elements_at_0_K_eV": {"Zr": -2.17, "Sc": -3.01}, "in_equilibrium_with": ["solid CaS from the Materials Project", "solid Zr₂S₃ (structure by analogy)"]}, "unpaired_electrons": {"+1": 0, "0": 1}, "capture_of_a_carrier": {"charge_before": 0, "captures": "hole", "zero_phonon_line_eV": 1.99, "relaxation_energy_eV": 0.17, "mean_phonon_energy_meV": null, "huang_rhys_factor": null, "classical_barrier_to_nonradiative_capture_eV": null, "emission_peak_if_radiative_eV": 1.82, "emission_width_at_300_K_eV": 0.22}}, "structure": {"cell": {"a": 11.541, "b": 3.735, "c": 13.491}, "sites": [["Ca", "4c", 0.2399, 0.25, 0.1668], ["Sc", "4c", 0.0574, 0.25, 0.3879], ["Sc", "4c", 0.0857, 0.25, 0.9033], ["S", "4c", 0.0916, 0.25, 0.5748], ["S", "4c", 0.298, 0.25, 0.831], ["S", "4c", 0.3747, 0.25, 0.533], ["S", "4c", 0.4668, 0.25, 0.285]], "relaxed_in": "r²SCAN", "starting_structure": "a measured one from the Crystallography Open Database"}, "ground_state": {"method": "r²SCAN", "program": "our DFT code", "energy_above_hull_meV_per_atom": 0, "magnetic_order": "none"}, "notes_on_the_results": {"notes": ["Aligned by the mean electrostatic potential, HSE06's valence-band top lies 0.33 eV below r²SCAN's, and its conduction-band bottom 0.28 eV above r²SCAN's, whose gap is 1.66 eV with the supercell's settings. Unless it is said below, a deep level stays put while those edges move, so its depth changes by that edge's shift.", "At a charge of +1, it has 6 S at 2.51 to 2.62 Å, where Sc had 6 S at 2.53 to 2.64 Å. At a charge of 0, with one unpaired electron and 31% of the atoms' spin on one Zr, it has 6 S at 2.53 to 2.63 Å, where Sc had 6 S at 2.53 to 2.64 Å.", "At a charge of 0 the defect can capture a hole from the valence-band top, which frees 1.99 eV. The atoms then move, by 0.6 amu^½ Å in mass-weighted distance, and give 0.17 eV to phonons, so the emission peaks at 1.82 eV. Of that relaxation, 0.13 eV is the correction for the cell's size, mostly for the ions' polarisation beyond it. The motion and its forces are only those within the cell. They relax too little within the cell for the phonons' energy to be told from noise, but by a classical estimate the band is 0.22 eV wide at half its height at 300 K. As it came, that energy is 39 meV, for a Huang–Rhys factor of 4.4, which is only for information. The two states' parabolas cross 4.8 eV up, which is the classical barrier to capture without light. Any error in HSE06's gap passes into these energies. With so little relaxation the barrier can't be told from noise either. In our tests in GaN, this method's emission peaks were 0.15 to 0.9 eV too low.", "Where Zr has a partly filled d or f shell, its levels are less sure, since r²SCAN misplaces such a shell. At a charge of −1 the extra electrons spread widely from each of the search's usual starting structures that settled in PBEsol, whose conduction band lies too low. So four distorted starting structures were relaxed again at a k-point where that band lies 0.36 eV higher. None gave a settled structure with those electrons localised in the gap. A DX centre isn't ruled out.", "With the Fermi level less than 1.60 eV above the valence-band top its energy is below zero, so it would form until it had pushed the Fermi level back.", "At a charge of −1, where it isn't stable, the last carriers may be the band's own, which only so small a cell holds near the defect. Only the nearest neighbours are listed, so longer bonds may be left out."], "on_the_method": {"known_error": "Twenty donors' levels were 0.15 eV from measured ones on average, but the seven deeper than 0.1 eV were 0.4 off and the worst 1.4; formation energies were 0.5 eV off for Schottky and Frenkel pairs, nearly all in halides, and a like calculation of neutral oxygen vacancies was 0.8 eV off."}}, "run_times": {"this_property": ["Our DFT code, r²SCAN single point (28 atoms, 20 k-points): 19 s on 4 vCPUs (Intel Xeon 6975P-C).", "Our DFT code, HSE06 single point with band energies (28 atoms, 24 k-points, bands at 2 k-points): 3.5 min on 32 vCPUs (AMD EPYC).", "Our DFT code, r²SCAN single point with band energies (28 atoms, 48 k-points, bands at 4 k-points): 11 s on 16 vCPUs (AMD EPYC).", "Our DFT code, r²SCAN DFPT Γ-point phonons, permittivity and Born charges with their ground state (28 atoms, 24 k-points, further k-points of its own for the field's response): 3.0 min on 16 vCPUs (AMD EPYC).", "pydefect, finite-size charge corrections, 21 runs: 2 to 4 s each on 4 vCPUs, summing to 49 s.", "Its runs, timed or not, include those on the perfect crystal, and any on an element, but not those behind its hull of competing phases."]}}